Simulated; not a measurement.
{"formula": "Ba3Rh3In", "space_group": "Cmcm", "property": "plasma frequency and Fermi velocity", "method": {"name": "r²SCAN", "program": "The DFT code and BoltzTraP2 26.3.1", "known_error": "In our tests on 28 metals, its plasma frequencies missed the measured ones by 13% in the median and were mostly too high, most of all in the magnets Fe and FeSn, at 1.7 and 2.6 times the measured."}, "notes": ["BoltzTraP2 interpolated the bands from 700 irreducible k-points. The sums over the Fermi surface are at 300 K, without spin–orbit coupling. The plasma frequency is Drude's, unscreened. All electrons are taken to have one mean free path λ, which isn't calculated. Correlations that make electrons heavier are left out."], "structure": {"cell": {"a": 4.526, "b": 11.669, "c": 14.557}, "sites": [["Ba", "4c", 0, -0.0022, 0.25], ["Ba", "8f", 0, 0.2824, 0.6093], ["Rh", "4c", 0, 0.3205, 0.25], ["Rh", "8f", 0, 0.4313, 0.0881], ["In", "4a", 0, 0, 0]], "relaxed_in": "r²SCAN", "starting_structure": "a calculated one from the Alexandria database"}, "values": {"plasma_frequency_eV": 2.38, "rms_fermi_velocity_1e5_m_per_s": 3.39, "resistivity_times_mean_free_path_1e-16_ohm_m2": 31.9, "lowest_plasma_frequency_eV": 1.94, "highest_plasma_frequency_eV": 2.98, "resistivity_times_mean_free_path_along_best_axis_1e-16_ohm_m2": 21.5, "resistivity_times_mean_free_path_along_worst_axis_1e-16_ohm_m2": 44.8}, "ground_state": {"method": "r²SCAN", "program": "dft", "energy_above_hull_meV_per_atom": 7, "magnetic_order": "none"}, "notes_on_the_results": {"notes": ["The plasma frequency is 2.98 eV along a, 2.07 along c and 1.94 along b, with a root mean square of 2.38. On their own k-mesh, these sums have 0.52 states per eV and atom at the Fermi level.", "The resistivity times λ is 21.5 × 10⁻¹⁶ Ω m² along a, 39.9 along c and 44.8 along b, with a harmonic mean of 31.9."]}, "run_times": {"this_property": ["r²SCAN single point with band energies, 7 runs (14 atoms, 180 k-points): from 16 s (bands at 50 k-points) to 55 s (bands at 320 k-points) on 16 vCPUs (AMD EPYC), summing to 4.4 min.", "BoltzTraP2, band interpolation and Boltzmann transport, 4 runs (14 atoms): from 3 s (6 bands, 50 irreducible k-points) to 6 s (7 bands, 700 irreducible k-points) on 4 vCPUs (AMD EPYC), summing to 16 s.", "Together these used 71 vCPU-minutes."]}}